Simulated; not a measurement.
{"formula": "GaAlSb2", "space_group": "I-42d", "property": "effective masses", "method": {"name": "r²SCAN+rVV10 without spin–orbit coupling or phonons, as the bare bands' conductivity masses, averaged over each edge's carriers at 300 K", "program": "The DFT code and BoltzTraP2 26.3.1", "known_error": "In our tests against HSE06 with spin–orbit coupling, r²SCAN's mean masses were 8% off for the electrons of 12 semiconductors and 13% off for the holes of nine, which were mostly too light."}, "notes": ["A carrier's mass is the harmonic mean over directions.", "The distance to the next band is the least at one k-point, among the states within 0.1 eV of the edge.", "Spin–orbit coupling on its heavy atoms can change the masses markedly.", "Coordinates of k are in the reciprocal axes of the conventional cell.", "The remaining notes are on the crystal's structure and ground state.", "Without spin–orbit coupling, a narrow gap in r²SCAN+rVV10 of a compound of Sb, Te, Hg or Tl can be too wide as well as too narrow.", "With spin–orbit coupling a gap in r²SCAN+rVV10 is usually too narrow, so it needn't be nearer the real one than the gap without."], "structure": {"cell": {"a": 6.141, "c": 12.228}, "sites": [["Ga", "4a", 0, 0, 0], ["Al", "4b", 0, 0, 0.5], ["Sb", "8d", 0.2476, 0.25, 0.125]], "relaxed_in": "r²SCAN+rVV10", "starting_structure": "a calculated one from the Alexandria database"}, "values": {"electron_mass_mₑ": 0.17, "electron_masses_by_direction_mₑ": {"in the ab plane": 0.17, "along c": 0.18}, "electron_density_of_states_mass_mₑ": 0.67, "effective_density_of_conduction_states_at_300_K_per_cm3": 1.4e+19, "conduction_bottom_at": "zone-boundary point k = (0.5, 0.5, 0)", "distance_to_the_next_conduction_band_eV": 0.0, "hole_mass_mₑ": 0.32, "hole_masses_by_direction_mₑ": {"in the ab plane": 0.32, "along c": 0.32}, "hole_density_of_states_mass_mₑ": 0.74, "effective_density_of_valence_states_at_300_K_per_cm3": 1.6e+19, "valence_top_at": "Γ", "distance_to_the_next_valence_band_eV": 0.0}, "ground_state": {"method": "r²SCAN+rVV10", "program": "dft", "energy_above_hull_meV_per_atom": 3, "magnetic_order": "none"}, "notes_on_the_results": {"notes": ["Two bands meet at the conduction bottom."]}, "run_times": {"this_property": ["r²SCAN+rVV10 single point with band energies (8 atoms, 36 k-points, bands at 30 k-points): 13 s on 4 vCPUs (AMD EPYC).", "r²SCAN+rVV10 single point with band energies, 5 runs (8 atoms, 36 k-points): from 8 s (bands at 169 k-points) to 18 s (bands at 320 k-points) on 16 vCPUs (AMD EPYC), summing to 65 s.", "BoltzTraP2, band interpolation and Boltzmann transport (8 atoms, 7 bands, 668 irreducible k-points): 15 s on 4 vCPUs (AMD EPYC).", "Together these used 19 vCPU-minutes."]}}